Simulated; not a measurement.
{"formula": "Sr2MgAg2", "space_group": "P4/mbm", "property": "relaxed structure and formation energy", "method": {"name": "r²SCAN", "program": "dft", "known_error": "On alloys and other crystals with few anions or none in our tests, it missed measured formation enthalpies by 0.05 eV per atom and volumes by 1.5% on average. Its competing phases and elements may have used any of our builds. Put on one zero, their energies agreed within 0.13 meV per atom in nine of ten, but about one magnetic run in fifty ended in another state."}, "notes": ["A learned potential took the relaxation's first steps, and DFT finished it. No distortion of lower symmetry was looked for, except any that an order of spins or orbitals brings, so the crystal may be unstable against one.", "The hull is built from a list of measured and predicted phases of these elements, in the same method. Most of those were relaxed by a learned potential and then loosely by DFT, which in a few left the potential's cell as it was.", "In our tests the cohesive energies of 22 transition metals missed by 0.4 eV per atom on average, and a compound carries its elements' errors in proportion.", "The states at the Fermi level are averaged over about 0.1 eV.", "The formation energy is relative to fcc Sr (ferromagnetic in r²SCAN, unlike the real metal; the moments lower that metal by about 8 meV per Sr atom), hcp Mg and fcc Ag."], "structure": {"cell": {"a": 8.141, "c": 4.491}, "sites": [["Sr", "4g", 0.1757, 0.6757, 0], ["Mg", "2b", 0, 0, 0.5], ["Ag", "4h", 0.376, 0.876, 0.5]], "relaxed_in": "r²SCAN", "before_relaxation": {"source": "a calculated one from the Alexandria database", "space_group": "P4/mbm", "cell": {"a": 8.168, "c": 4.524}, "sites": [["Sr", "4g", 0.174, 0.674, 0], ["Mg", "2b", 0, 0, 0.5], ["Ag", "4h", 0.3738, 0.8738, 0.5]]}}, "values": {"formation_energy_eV_per_atom": -0.226, "energy_above_hull_meV_per_atom": 30, "cohesive_energy_eV_per_atom": 2.43, "band_gap_eV": 0.0, "states_at_fermi_level_per_eV_per_atom": 0.63, "unenhanced_sommerfeld_coefficient_mJ_per_K2_per_mol_of_atoms": 1.48, "density_g_per_cm3": 4.63, "volume_Å3_per_atom": 29.76, "magnetic_order": "none", "dimensions_of_bonding": 3, "is_polar": false, "nearest_neighbours_Å": {"Ag–Ag": 2.85, "Mg–Ag": 3.22, "Sr–Ag": 3.22}, "neighbours": {"Sr": "6 Ag (2 at 3.22 and 4 at 3.34 Å) and 4 Mg at 3.75 Å", "Mg": "4 Ag at 3.22 Å and 8 Sr at 3.75 Å [distorted cuboctahedron]", "Ag": "1 Ag at 2.85 Å, 6 Sr (2 at 3.22 and 4 at 3.34 Å) and 2 Mg at 3.22 Å"}, "lowest_mixture_of_other_formulas": [{"formula": "SrMgAg", "space_group": "Pnma", "share_of_atoms": 0.6, "formation_energy_eV_per_atom": -0.234, "structure_is_from": "OQMD"}, {"formula": "SrAg", "space_group": "Pnma", "share_of_atoms": 0.4, "formation_energy_eV_per_atom": -0.289, "structure_is_from": "the Materials Project"}], "energy_above_that_mixture_meV_per_atom": 30}, "notes_on_the_results": {"notes": ["Another structure of this formula, one from Alexandria in space group C2/m, lies 15 meV per atom below the crystal. That structure has a formation energy of −0.241 eV per atom and 29.6 Å³ per atom, and is listed with 10 atoms in its primitive cell. On its own mesh of k-points, that structure's gap is zero in r²SCAN.", "No lower state came from starting with parallel spins."]}, "run_times": {"relaxation_and_ground_state": ["The learned potential PET-MAD, first guess at the structure, which DFT may not use (10 atoms): 11 s on 4 vCPUs (AMD EPYC).", "r²SCAN single point, 5 runs (10 atoms): from 12 s (300 k-points) to 36 s (45 k-points, spin-polarised) on 4 vCPUs, summing to 1.8 min.", "r²SCAN relaxation (10 atoms, 160 k-points, 4 steps): 9 s on 16 vCPUs (Intel Xeon).", "r²SCAN single point with band energies (10 atoms, 160 k-points, bands at 84 k-points): 13 s on 16 vCPUs (Intel Xeon).", "Together these used 14 vCPU-minutes."]}}